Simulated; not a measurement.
{"formula": "Rh14IrPt", "space_group": "Amm2", "property": "electric field gradients and quadrupole couplings", "method": {"name": "r²SCAN", "program": "dft", "known_error": "These runs use's own PAW data, which differ from the ground state's."}, "notes": ["The gradients are for atoms at rest. Vzz is the tensor's principal value of largest size. A coupling is the size of eQVzz/h, for the isotope's tabulated quadrupole moment Q (Stone, IAEA, INDC(NDS)-0833, 2021). A site's number counts its element's sites in the structure's order.", "Spin–orbit coupling is left out, which can move the gradients at and beside Ir and Pt. In our tests it moved some heavy elements' by next to nothing, and Bi's in Bi₂Se₃ by over half.", "We haven't compared a gradient at Pt with measurement, so the known error doesn't cover it."], "caution": "Some of these results are doubtful; see the notes after them.", "values": {"sites": {"Rh1": {"Vzz_1e21_V_per_m2": 0.67, "asymmetry": 0.45}, "Rh2": {"Vzz_1e21_V_per_m2": -1.03, "asymmetry": 0.17}, "Rh3": {"Vzz_1e21_V_per_m2": null}, "Rh4": {"Vzz_1e21_V_per_m2": null}, "Rh5": {"Vzz_1e21_V_per_m2": null}, "Rh6": {"Vzz_1e21_V_per_m2": -0.47, "asymmetry": 0.81}, "Rh7": {"Vzz_1e21_V_per_m2": null}, "Ir": {"Vzz_1e21_V_per_m2": -0.92, "asymmetry": 0.82, "Vzz_axis": "along b (towards a neighbouring Pt)", "isotope": "191Ir", "quadrupole_coupling_size_MHz": 18.2, "highest_NQR_line_MHz": 10.1}, "Pt": {"Vzz_1e21_V_per_m2": 1.39, "asymmetry": 0.31}}}, "structure": {"cell": {"a": 8.811, "b": 5.392, "c": 9.34}, "sites": [["Rh", "2a", 0, 0, 0], ["Rh", "2a", 0, 0, 0.5001], ["Rh", "4c", 0.2463, 0, 0.1658], ["Rh", "4c", 0.2502, 0, 0.6672], ["Rh", "4d", 0, 0.2498, 0.7499], ["Rh", "4e", 0.5, 0.2496, 0.5833], ["Rh", "8f", 0.2482, 0.2478, 0.9169], ["Ir", "2b", 0.5, 0, 0.8334], ["Pt", "2b", 0.5, 0, 0.3334]], "relaxed_in": "r²SCAN", "starting_structure": "a calculated one from the Alexandria database"}, "ground_state": {"method": "r²SCAN", "program": "dft", "energy_above_hull_meV_per_atom": 33, "magnetic_order": "none"}, "notes_on_the_results": {"notes": ["In 10²¹ V/m², Vzz comes out as −0.46 (asymmetry 0.43) at Rh3, +0.62 (asymmetry 0.08) at Rh4, +0.31 (asymmetry 0.04) at Rh5 and −0.43 (asymmetry 0.41) at Rh7. That isn't given as a value, since it changes much with the k-points.", "At Ir, a coarser mesh of k-points changes the gradient by 16%.", "By Löwdin's projections in the DFT code, Ir's d orbitals hold 7.83 electrons, and dxy + dx²−y² − (dxz + dyz)/2 − dz² is 0.00, with z along the axis of Vzz. These counts move charge from anions to cations, so they compare only between sites with like neighbours, and to about 0.03 electron. A positive imbalance makes Vzz more positive, but uneven p orbitals, which aren't counted, often outweigh it.", "The gradient at Pt is what is left of large parts that cancel.", "The gradient at Ir is less sure than the known error says.", "At Rh1, Rh2, Rh6 and Pt, a coarser mesh of k-points may change the gradient by up to a quarter, or by 0.04 × 10²¹ V/m² where it is small.", "Where the asymmetry is near 1, Vzz's sign and axis say little."]}, "run_times": {"this_property": ["r²SCAN single point with electric field gradients (16 atoms, 1,008 k-points): 3.4 min on 4 vCPUs (Intel Xeon).", "r²SCAN single point with electric field gradients on a coarser k-mesh as a check (16 atoms, 480 k-points): 5.2 min on 4 vCPUs (Intel Xeon).", "r²SCAN single point (16 atoms, 1,080 k-points): 49 s on 16 vCPUs (AMD EPYC).", "Together these used 47 vCPU-minutes."]}}